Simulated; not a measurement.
{"series": "Crystals in P6_3/mmc with 2+6 Be and 4 X in the primitive cell: Hall coefficients", "what_changes": "the element X, and at times its site or the structure's type", "about": "These values are gathered from the members' own records, and the series may have further members that aren't given here. A pair of members is compared in the methods that have both. The methods disagree on it if two put it in opposite orders, each by more than any stated margin, and it's otherwise too close to tell if one is within that margin. Signs are counted likewise. A percentage is null where the mean size is within the margin. Agreement between methods doesn't show that they're right.", "quantities": [{"quantity": "the mean weak-field Hall coefficient at 295 K, for equal mean free paths, in 1e-10 m³/C", "methods_and_checks": ["Plane-wave PAW DFT, on perfect crystals at zero pressure, some of which may really be disordered, or stable only at another pressure or temperature. The main method is r²SCAN. Every method takes the main one's 0 K lattice. The transport is semiclassical, and the scattering isn't calculated: all states are assumed to have equal paths. The mean is a third of the Hall tensor's trace, and is negative for electrons. Our Hall coefficients missed their lab check, which was fixed beforehand for equal paths. In 15 nonmagnetic compounds at room temperature, two of them silicides and none an aluminide, the main method's differed from the measured ones by a median 59%, with one sign wrong, and 5 of 14 elements' signs were wrong too. For equal times the compounds' differed by 57%, with no sign wrong. With the phonons' own scattering they differed by 39%, with no sign wrong, in the 14 that gave a value. Most of the measurements are of films or were read off figures, and three doubtful ones were left out. Other studies of three of our worst misses, which we looked for only afterwards, differ from those used by up to tenfold and lie nearer to ours, so these figures may overstate our errors up to twofold."], "members": [{"member": "MoBe2 (P6_3/mmc)", "note": "The mean Hall coefficient's sign depends on the scattering: r²SCAN's for equal paths is the opposite of that for equal times, and so may be wrong.", "r²SCAN": 2.27, "PBEsol": 1.69, "LAK": 2.15, "HSE06": 2.2, "r²SCAN with spin–orbit coupling": 2.25}, {"member": "WBe2 (P6_3/mmc)", "note": "The mean Hall coefficient's sign depends on the scattering: r²SCAN's for equal paths is the opposite of that for equal times, and so may be wrong. In HSE06 the Hall tensor's terms change sharply with energy, which our row of energies may not resolve, so at 295 K it may be 10% off or more.", "r²SCAN": 4.1, "PBEsol": 3.4, "LAK": 5.78, "HSE06": 5.65, "r²SCAN with spin–orbit coupling": 3.83}, {"member": "ReBe2 (P6_3/mmc)", "note": "In HSE06 the program warned of a possible lower state, with a gap or unpaired spins, though true metals can get that warning too. None was searched for. In r²SCAN its bands' parts of the mean Hall coefficient for equal paths nearly cancel, so unequal scattering could change even its sign.", "r²SCAN": -0.66, "PBEsol": -0.693, "LAK": -0.545, "HSE06": -0.622, "r²SCAN with spin–orbit coupling": -0.215}], "agreement": {"margin": 0.05, "all methods": {"on_each_member's_sign": {"agree": 3, "disagree": 0}, "on_each_pair's_order": {"agree": 3, "disagree": 0}}, "PBEsol against r²SCAN": {"on_each_member's_sign": {"agree": 3, "disagree": 0}, "on_each_pair's_order": {"agree": 3, "disagree": 0}, "mean_difference": -0.438, "mean_absolute_difference_as_percent_of_the_mean_size": 18.7, "mean_absolute_difference_in_changes_between_members_as_percent_of_their_mean_size": 14.0}, "LAK against r²SCAN": {"on_each_member's_sign": {"agree": 3, "disagree": 0}, "on_each_pair's_order": {"agree": 3, "disagree": 0}, "mean_difference": 0.558, "mean_absolute_difference_as_percent_of_the_mean_size": 27.2, "mean_absolute_difference_in_changes_between_members_as_percent_of_their_mean_size": 37.8}, "HSE06 against r²SCAN": {"on_each_member's_sign": {"agree": 3, "disagree": 0}, "on_each_pair's_order": {"agree": 3, "disagree": 0}, "mean_difference": 0.506, "mean_absolute_difference_as_percent_of_the_mean_size": 23.6, "mean_absolute_difference_in_changes_between_members_as_percent_of_their_mean_size": 34.0}, "r²SCAN with spin–orbit coupling against r²SCAN": {"on_each_member's_sign": {"agree": 3, "disagree": 0}, "on_each_pair's_order": {"agree": 3, "disagree": 0}, "mean_difference": 0.0517, "mean_absolute_difference_as_percent_of_the_mean_size": 10.5, "mean_absolute_difference_in_changes_between_members_as_percent_of_their_mean_size": 15.0}}}, {"quantity": "the mean weak-field Hall coefficient at 295 K, for equal relaxation times, in 1e-10 m³/C", "methods_and_checks": ["Plane-wave PAW DFT, on perfect crystals at zero pressure, some of which may really be disordered, or stable only at another pressure or temperature. The main method is r²SCAN. Every method takes the main one's 0 K lattice. The transport is semiclassical, and the scattering isn't calculated: all states are assumed to have equal times. The mean is a third of the Hall tensor's trace, and is negative for electrons. Our Hall coefficients missed their lab check, which was fixed beforehand for equal paths. In 15 nonmagnetic compounds at room temperature, two of them silicides and none an aluminide, the main method's differed from the measured ones by a median 59%, with one sign wrong, and 5 of 14 elements' signs were wrong too. For equal times the compounds' differed by 57%, with no sign wrong. With the phonons' own scattering they differed by 39%, with no sign wrong, in the 14 that gave a value. Most of the measurements are of films or were read off figures, and three doubtful ones were left out. Other studies of three of our worst misses, which we looked for only afterwards, differ from those used by up to tenfold and lie nearer to ours, so these figures may overstate our errors up to twofold."], "members": [{"member": "MoBe2 (P6_3/mmc)", "note": "The mean Hall coefficient's sign depends on the scattering: r²SCAN's for equal paths is the opposite of that for equal times, and so may be wrong.", "r²SCAN": -1.9, "PBEsol": -1.97, "LAK": -2.45, "HSE06": -2.49, "r²SCAN with spin–orbit coupling": -1.24}, {"member": "WBe2 (P6_3/mmc)", "note": "The mean Hall coefficient's sign depends on the scattering: r²SCAN's for equal paths is the opposite of that for equal times, and so may be wrong. In HSE06 the Hall tensor's terms change sharply with energy, which our row of energies may not resolve, so at 295 K it may be 10% off or more.", "r²SCAN": -1.53, "PBEsol": -2.81, "LAK": 1.14, "HSE06": 1.04, "r²SCAN with spin–orbit coupling": -3.06}, {"member": "ReBe2 (P6_3/mmc)", "note": "In HSE06 the program warned of a possible lower state, with a gap or unpaired spins, though true metals can get that warning too. None was searched for. In r²SCAN its bands' parts of the mean Hall coefficient for equal paths nearly cancel, so unequal scattering could change even its sign.", "r²SCAN": -0.671, "PBEsol": -0.719, "LAK": -0.54, "HSE06": -0.601, "r²SCAN with spin–orbit coupling": -0.305}], "agreement": {"margin": 0.05, "all methods": {"on_each_member's_sign": {"agree": 2, "disagree": 1}, "on_each_pair's_order": {"agree": 1, "disagree": 2}}, "PBEsol against r²SCAN": {"on_each_member's_sign": {"agree": 3, "disagree": 0}, "on_each_pair's_order": {"agree": 2, "disagree": 1}, "mean_difference": -0.466, "mean_absolute_difference_as_percent_of_the_mean_size": 34.1, "mean_absolute_difference_in_changes_between_members_as_percent_of_their_mean_size": 100.2}, "LAK against r²SCAN": {"on_each_member's_sign": {"agree": 2, "disagree": 1}, "on_each_pair's_order": {"agree": 2, "disagree": 1}, "mean_difference": 0.75, "mean_absolute_difference_as_percent_of_the_mean_size": 81.7, "mean_absolute_difference_in_changes_between_members_as_percent_of_their_mean_size": 262.0}, "HSE06 against r²SCAN": {"on_each_member's_sign": {"agree": 2, "disagree": 1}, "on_each_pair's_order": {"agree": 2, "disagree": 1}, "mean_difference": 0.683, "mean_absolute_difference_as_percent_of_the_mean_size": 78.8, "mean_absolute_difference_in_changes_between_members_as_percent_of_their_mean_size": 257.1}, "r²SCAN with spin–orbit coupling against r²SCAN": {"on_each_member's_sign": {"agree": 3, "disagree": 0}, "on_each_pair's_order": {"agree": 2, "disagree": 1}, "mean_difference": -0.168, "mean_absolute_difference_as_percent_of_the_mean_size": 62.3, "mean_absolute_difference_in_changes_between_members_as_percent_of_their_mean_size": 178.2}}}, {"quantity": "the transverse magnetoresistance at 295 K, in 10 T and for a path of 10 nm, in %", "methods_and_checks": ["Plane-wave PAW DFT, on perfect crystals at zero pressure, some of which may really be disordered, or stable only at another pressure or temperature. The main method is r²SCAN. Every method takes the main one's 0 K lattice. The transport is semiclassical, and the scattering isn't calculated: all states are assumed to have equal paths. It's a mean over three axes at right angles, and has no lab check."], "members": [{"member": "MoBe2 (P6_3/mmc)", "r²SCAN": 2.9, "PBEsol": 2.7, "LAK": 3.1, "HSE06": 3.3, "r²SCAN with spin–orbit coupling": 2.5}, {"member": "WBe2 (P6_3/mmc)", "r²SCAN": 2.9, "PBEsol": 3.0, "LAK": 3.0, "HSE06": 3.1, "r²SCAN with spin–orbit coupling": 2.1}, {"member": "ReBe2 (P6_3/mmc)", "note": "In HSE06 the program warned of a possible lower state, with a gap or unpaired spins, though true metals can get that warning too. None was searched for.", "r²SCAN": 1.2, "PBEsol": 1.2, "LAK": 1.2, "HSE06": 1.2, "r²SCAN with spin–orbit coupling": 1.1}], "agreement": {"margin": 0.01, "all methods": {"on_each_member's_sign": {"agree": 3, "disagree": 0}, "on_each_pair's_order": {"agree": 2, "disagree": 1}}, "PBEsol against r²SCAN": {"on_each_member's_sign": {"agree": 3, "disagree": 0}, "on_each_pair's_order": {"agree": 2, "disagree": 0, "too_close_to_tell": 1}, "mean_difference": -0.0333, "mean_absolute_difference_as_percent_of_the_mean_size": 4.3, "mean_absolute_difference_in_changes_between_members_as_percent_of_their_mean_size": 17.6}, "LAK against r²SCAN": {"on_each_member's_sign": {"agree": 3, "disagree": 0}, "on_each_pair's_order": {"agree": 2, "disagree": 0, "too_close_to_tell": 1}, "mean_difference": 0.1, "mean_absolute_difference_as_percent_of_the_mean_size": 4.3, "mean_absolute_difference_in_changes_between_members_as_percent_of_their_mean_size": 11.8}, "HSE06 against r²SCAN": {"on_each_member's_sign": {"agree": 3, "disagree": 0}, "on_each_pair's_order": {"agree": 2, "disagree": 0, "too_close_to_tell": 1}, "mean_difference": 0.2, "mean_absolute_difference_as_percent_of_the_mean_size": 8.6, "mean_absolute_difference_in_changes_between_members_as_percent_of_their_mean_size": 23.5}, "r²SCAN with spin–orbit coupling against r²SCAN": {"on_each_member's_sign": {"agree": 3, "disagree": 0}, "on_each_pair's_order": {"agree": 2, "disagree": 0, "too_close_to_tell": 1}, "mean_difference": -0.433, "mean_absolute_difference_as_percent_of_the_mean_size": 18.6, "mean_absolute_difference_in_changes_between_members_as_percent_of_their_mean_size": 41.2}}}]}